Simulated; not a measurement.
{"formula": "Sr3Rh7Sn2", "space_group": "R-3m", "property": "Mössbauer parameters", "of": {"nucleus": "119Sn"}, "method": {"name": "r²SCAN", "program": "dft", "known_error": "In our tests its isomer shifts missed 27 measured ones by 0.12 mm/s on average, and its splittings were typically a quarter off, and too large for tin(II)."}, "notes": ["The parameters are for atoms at rest. Velocities are for the γ ray of 23.87 keV. The splitting has the sign of eQVzz, for the excited level's tabulated quadrupole moment Q of −132 mb (Stone, IAEA, INDC(NDS)-0833, 2021).", "The isomer shift is against CaSnO₃ or SnO₂, from the density at the nucleus by a straight line that is fitted to the measured shifts of 27 sites. How well it ranks similar crystals hasn't been tested.", "Spin–orbit coupling is left out, which can move the gradients at and beside Sn. In our tests it moved some heavy elements' by next to nothing, and Bi's in Bi₂Se₃ by over half."], "values": {"sites": {"Sn": {"isomer_shift_mm_per_s": 1.71, "quadrupole_splitting_mm_per_s": 1.75, "Vzz_1e21_V_per_m2": -21.1, "asymmetry": 0, "Vzz_axis": "along c"}}}, "structure": {"cell": {"a": 5.703, "c": 25.022}, "sites": [["Sr", "3a", 0, 0, 0], ["Sr", "6c", 0, 0, 0.1394], ["Rh", "3b", 0, 0, 0.5], ["Rh", "18h", 0.1653, 0.8347, 0.4159], ["Sn", "6c", 0, 0, 0.3332]], "relaxed_in": "r²SCAN", "starting_structure": "a calculated one from the Alexandria database"}, "ground_state": {"method": "r²SCAN", "program": "dft", "energy_above_hull_meV_per_atom": 28, "magnetic_order": "none"}, "notes_on_the_results": {"notes": ["By Löwdin's projections, Sn's valence shell holds 1.27 s and 2.56 p electrons, of which the p orbital along the axis of Vzz holds 0.97 electrons, and the two across it 0.79 each on average. These counts move charge from anions to cations, so they compare only between sites with like neighbours, and to about 0.03 electron. In our tests an imbalance of under 0.2 electron followed the gradient poorly. In a few test crystals an s electron was worth about +3.6 mm/s of shift, and a p electron −0.4."]}, "run_times": {"this_property": ["r²SCAN single point with electric field gradients (12 atoms, 864 k-points): 14 s on 16 vCPUs (AMD EPYC).", "r²SCAN single point with electric field gradients (12 atoms, 392 k-points): 21 s on 4 vCPUs (AMD EPYC).", "r²SCAN single point (12 atoms, 392 k-points): 30 s on 4 vCPUs (AMD EPYC).", "Together these used 7.1 vCPU-minutes."]}}